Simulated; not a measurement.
{"formula": "Ca2NbPt3Si4", "space_group": "P-4m2", "property": "Bader charges", "method": {"name": "r²SCAN, with Bader's analysis of the density", "program": "our DFT code", "known_error": "In our tests on over 100 crystals, our DFT code's and VASP's mean charges of an element differed by 0.01 e in the median, and by about 0.3 e at most, in perchlorates, where our DFT code's match a calculation with all the electrons."}, "notes": ["Sites are numbered by element in the order of the structure's list, and are given only where an element's atoms differ by 0.05 e or more.", "A Bader charge is not an oxidation state: in a salt it's usually smaller, and in an alloy it also counts how the atoms share the space.", "Our own script averages the atoms' charges, and gives any maximum of the density on a bond between two like atoms of a non-metal or metalloid to those atoms.", "Electrons between the atoms, as in an electride, count as an atom's unless the density has a maximum there.", "The values leave out spin–orbit coupling."], "structure": {"cell": {"a": 4.131, "c": 10.52}, "sites": [["Ca", "2g", 0, 0.5, 0.2575], ["Nb", "1a", 0, 0, 0], ["Pt", "1b", 0.5, 0.5, 0], ["Pt", "2g", 0, 0.5, 0.6211], ["Si", "1c", 0.5, 0.5, 0.5], ["Si", "1d", 0, 0, 0.5], ["Si", "2g", 0, 0.5, 0.8556]], "relaxed_in": "r²SCAN", "starting_structure": "a calculated one from the Alexandria database"}, "values": {"mean_charges_e": {"Ca": 1.43, "Nb": 1.02, "Pt": -1.88, "Si": 0.44}, "charges_of_unlike_sites_e": {"Pt1": -1.46, "Pt2": -2.09, "Si1": 1.1, "Si2": 1.09, "Si3": -0.22}, "mean_basin_volumes_Å3": {"Ca": 13.0, "Nb": 15.9, "Pt": 26.1, "Si": 14.9}}, "ground_state": {"method": "r²SCAN", "program": "our DFT code", "energy_above_hull_meV_per_atom": 68, "magnetic_order": "none"}, "run_times": {"this_property": ["Our DFT code, r²SCAN single point with Bader charges (10 atoms, 486 k-points): 33 s on 4 vCPUs (AMD EPYC)."]}}